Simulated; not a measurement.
{"formula": "Cd5ZnO6", "space_group": "C2/m", "property": "Seebeck coefficient against doping and temperature", "of": {"carriers": "electrons"}, "method": {"name": "Boltzmann equation at a constant relaxation time, on r²SCAN's bands with spin–orbit coupling", "program": "The DFT code and BoltzTraP2 26.3.1", "known_error": "In our tests on 18 doped crystals with gaps under 1 eV in r²SCAN, it missed 76 measured coefficients by 24 μV/K in the median, and nine in ten by under 100."}, "notes": ["BoltzTraP2 interpolated the bands from 628 k-points that symmetry leaves distinct, and misses further points near the edges by about 3 meV.", "The undoped values hang on the gap, and the coefficient above all on the assumption that electrons and holes have the same relaxation time.", "Each mass is that of one parabolic band with as many electrons and the same conductivity or Seebeck coefficient. Those are of the electrons alone, and count the undoped crystal's own among them.", "The values without an axis are for grains of all orientations side by side. In so low a symmetry the axes are the conductivity's principal ones, which are found anew at each doping and temperature.", "While one sign of carrier conducts, the coefficient depends on how the relaxation time changes with energy, and not on its length. The second set of values has scattering in proportion to the density of states, which in doped crystals missed measurements by more, nearly always falling short, and sometimes had the wrong sign.", "Doping only moves the Fermi level in the static crystal's bands, which is crude at 10²¹ per cm³. Phonon drag and polarons are left out, and whether the crystal can be so doped or so heated isn't calculated.", "The remaining notes are on the crystal's structure and ground state.", "The gap of an oxide of Zn, Cd, In or tetravalent Sn in r²SCAN is often half the real one."], "caution": "Some of these results are doubtful; see the notes after them.", "structure": {"cell": {"a": 5.679, "b": 9.861, "c": 5.672, "beta": 109.41}, "sites": [["Cd", "2a", 0, 0, 0], ["Cd", "4g", 0, 0.334, 0], ["Cd", "4h", 0, 0.1668, 0.5], ["Zn", "2d", 0, 0.5, 0.5], ["O", "4i", 0.2675, 0, 0.7306], ["O", "8j", 0.2413, 0.3411, 0.7446]], "relaxed_in": "r²SCAN", "starting_structure": "a calculated one from the Alexandria database"}, "values": {"net_doping_per_cm3": [1e+18, 1e+19, 1e+20, 1e+21], "seebeck_coefficient_microvolt_per_K": {"300 K": [-220, -94, -25, null], "600 K": [-87, -113, -49, null], "900 K": [-62, -75, -71, null]}, "seebeck_coefficient_with_scattering_by_density_of_states_microvolt_per_K": {"300 K": [-194, -61, -10, null], "600 K": [-125, -97, -21, null], "900 K": [-93, -86, -33, null]}, "seebeck_coefficient_by_axis_microvolt_per_K": {"best conducting": {"300 K": [-213, -94, -25, null], "600 K": [-64, -105, -49, null], "900 K": [-40, -59, -72, null]}, "second": {"300 K": [-219, -94, -25, null], "600 K": [-85, -112, -49, null], "900 K": [-59, -74, -71, null]}, "third": {"300 K": [-227, -94, -25, null], "600 K": [-115, -123, -49, null], "900 K": [-87, -94, -71, null]}}, "conductivity_over_relaxation_time_1e18_per_ohm_m_s": {"300 K": [0.21, 1.7, 13, null], "600 K": [1.6, 2.2, 13, null], "900 K": [4.3, 4.7, 13, null]}, "conductivity_over_relaxation_time_by_axis_1e18_per_ohm_m_s": {"best conducting": {"300 K": [0.21, 1.7, 13, null], "600 K": [1.6, 2.2, 13, null], "900 K": [4.5, 4.8, 13, null]}, "second": {"300 K": [0.21, 1.7, 13, null], "600 K": [1.6, 2.2, 13, null], "900 K": [4.3, 4.7, 13, null]}, "third": {"300 K": [0.21, 1.7, 13, null], "600 K": [1.5, 2.2, 13, null], "900 K": [4.2, 4.6, 13, null]}}, "undoped_seebeck_coefficient_microvolt_per_K": {"300 K": -179, "600 K": -81, "900 K": -60}, "undoped_seebeck_coefficient_with_scattering_by_density_of_states_microvolt_per_K": {"300 K": -265, "600 K": -128, "900 K": -94}, "undoped_seebeck_coefficient_by_axis_microvolt_per_K": {"best conducting": {"300 K": -134, "600 K": -56, "900 K": -38}, "second": {"300 K": -183, "600 K": -79, "900 K": -58}, "third": {"300 K": -222, "600 K": -111, "900 K": -86}}, "undoped_conductivity_over_relaxation_time_1e18_per_ohm_m_s": {"300 K": 0.096, "600 K": 1.5, "900 K": 4.3}, "undoped_conductivity_over_relaxation_time_by_axis_1e18_per_ohm_m_s": {"best conducting": {"300 K": 0.1, "600 K": 1.6, "900 K": 4.4}, "second": {"300 K": 0.095, "600 K": 1.5, "900 K": 4.3}, "third": {"300 K": 0.092, "600 K": 1.4, "900 K": 4.1}}, "undoped_carriers_of_each_sign_per_cm3": {"300 K": 4.7e+17, "600 K": 8.2e+18, "900 K": 2.6e+19}, "fermi_level_above_the_conduction_band_bottom_eV": {"300 K": [0.0, 0.1, 0.43, null], "600 K": [0.07, 0.11, 0.43, null], "900 K": [0.16, 0.18, 0.42, null]}, "conductivity_mass_in_electron_masses": {"300 K": [0.16, 0.17, 0.21, null], "600 K": [0.17, 0.18, 0.22, null], "900 K": [0.19, 0.19, 0.22, null]}, "seebeck_mass_in_electron_masses": {"300 K": [0.15, 0.16, 0.18, null], "600 K": [0.16, 0.16, 0.18, null], "900 K": [0.17, 0.17, 0.18, null]}, "highest_power_factor_over_relaxation_time_1e10_W_per_m_K2_s": {"300 K": 1.6, "600 K": 3.9, "900 K": 6.6}, "doping_at_that_power_factor_per_cm3": {"300 K": 5e+18, "600 K": 3e+19, "900 K": 8e+19}, "seebeck_coefficient_at_that_power_factor_microvolt_per_K": {"300 K": -129, "600 K": -91, "900 K": -78}, "with_a_coefficient_of_at_least_100_microvolt_per_K": {"highest_power_factor_over_relaxation_time_1e10_W_per_m_K2_s": {"600 K": 3.8}, "doping_at_that_power_factor_per_cm3": {"600 K": 2e+19}, "seebeck_coefficient_at_that_power_factor_microvolt_per_K": {"600 K": -101}}, "gap_of_these_bands_eV": 0.19}, "ground_state": {"method": "r²SCAN", "program": "dft", "energy_above_hull_meV_per_atom": 43, "magnetic_order": "none"}, "notes_on_the_results": {"notes": ["The undoped crystal's own electrons and holes change the coefficient by 10 μV/K or more up to 10¹⁸ per cm³ at 300 K, up to 10¹⁹ at 600 K and up to 10¹⁹ at 900 K, and the second set's often at heavier doping and lower temperature too. Those values hang on the gap, and on giving electrons and holes the same relaxation time. r²SCAN usually makes a gap too narrow. HSE06 gives these bands a gap of 1.02 eV.", "The bands have a gap of 0.19 eV, against a gap of 0.20 eV without spin–orbit coupling.", "Within 0.3 eV of their bottom, the conduction bands have minima at Γ (one valley).", "A null Seebeck coefficient at one doping is where the Fermi level would lie over 0.5 eV beyond the gap, which wasn't calculated.", "The highest power factor is sought among the dopings of 10¹⁷ to 10²¹ per cm³ that give the coefficient the carriers' own sign, and leave the Fermi level within 0.5 eV of the gap. At 600 and 900 K its coefficient is under 100 μV/K in size, so the carriers' own conduction of heat would leave a poor thermoelectric."]}, "run_times": {"this_property": ["r²SCAN+SOC single point with band energies, 4 runs (12 atoms, 5×5×5 k-mesh): from 22 s (bands at 88 k-points) to 44 s (bands at 271 k-points) on 16 vCPUs (AMD EPYC), summing to 2.1 min.", "BoltzTraP2, band interpolation and Boltzmann transport (12 atoms, 8 bands, 628 irreducible k-points): 11 s on 4 vCPUs (AMD EPYC).", "BoltzTraP2, band interpolation and search for valleys (12 atoms, 8 bands, 628 irreducible k-points): 7 s on 4 vCPUs (AMD EPYC).", "Together these used 36 vCPU-minutes."]}}